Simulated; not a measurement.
{"title": "A matched pair for the selective deposition of Al: AlH₃(NMe₃), with SiMe₃(NMe₂) as the inhibitor, on Cu(111) and on SiO₂", "precursor": "AlH₃(NMe₃) [trihydrido(trimethylamine)aluminium]", "inhibitor": "SiMe₃(NMe₂) [(dimethylamino)trimethylsilane]", "co-reactant": "H₂ [hydrogen]", "series": ["Selective deposition: each precursor, after SiMe₃(NMe₂) [(dimethylamino)trimethylsilane], on two surfaces. The first is bare Cu(111), and the second is amorphous SiO₂ with 4.1 OH per nm²"], "method": "Plane-wave PAW DFT, on periodic slabs. Learned potentials quenched any glass and proposed the poses and paths, and r²SCAN+rVV10 refined the lowest, so it gives the structures, bond lengths and charges. The other functionals' energies are single points on those structures, with hybrids only where the slab has a gap. A lower pose or path may exist, and only a few sorts of first reaction were searched. On a layer those were up to three sorts at what is left of the surface, and one attack on the inhibitor.", "known_errors": "Such calculations failed our test of whether they predict a measured selectivity. A kinetic rule, which we fixed beforehand, turned their energies into a call of growth on one surface, on the other, or with no selectivity. It was right for 22 of 50 published cases (44%), where always saying “no selectivity” is right for 25. Of the 25 selective cases it got 6 and had 3 backwards, and it called 9 of the other 25 selective. Where all the functionals agreed it was right for 19 of 38. On 24 further cases it got 11, as does that same guess. This tests the slabs, the energies and that rule together, and says nothing of any one energy's accuracy. The simpler comparisons of rates that are given here weren't tested themselves, and neither they nor the methods' agreement should be read as a forecast of whether or where a film grows. Each surface is one small, ideal patch, which is taken to stay as it is. A rate is that of the most reactive site that was found, however scarce, so a face with few such sites can seem as reactive as one with many. Steps, grain boundaries, dirt, later reactions, the precursor's decomposition in the gas and the growth of nuclei are left out, so a ratio of first steps' rates isn't a film's selectivity. This method's transition states missed our check against measurements: r²SCAN+rVV10 put 18 of 19, mostly of small molecules on silicon and metals, lower against the gas than experiments do, and was off by 0.38 eV on average (76% of their mean size, or 3.7 decades in a rate at 250 °C), and rev-vdW-DF2 by 0.30 eV (59%). A second check judged r²SCAN+rVV10's mean errors by pass marks that we fixed beforehand. Its measurements are mostly of small molecules, and its desorptions mostly of weakly bound ones, near 200 K. The 55 free-energy barriers to desorption from metals were 22% off, mostly too high, which passes, but is no better than guessing one value for all (rev-vdW-DF2 was 30% off, mostly too low, and misses). Without Au and Ag r²SCAN+rVV10's error is 32%, which would miss. The 31 on bare oxides and graphite were 18% off, which passes (rev-vdW-DF2 was 29% off, and misses). The 20 prefactors of desorption were 1.5 decades off, mostly too high, which only just passes, but is no better than guessing one value for all. The 16 free-energy barriers to a first reaction on metals were 26% off, mostly too low, which misses (rev-vdW-DF2 was 26% off, mostly too low, and misses). The 14 free-energy barriers to a layer's decomposition on metals were 51% off, mostly too high, which misses, and is no better than guessing one value for all (rev-vdW-DF2 was 50% off, and misses). The worst was four times too high, in a perfect layer that left its fragments no free site, and 3 more layers gave no value. The 10 chances that a precursor reacts at a collision were 4.2 decades off, too high in 8, which misses, and is no better than guessing one value for all (rev-vdW-DF2 was 4.0 decades off, too high in 8, and misses). About half of those references are our estimates from the dose that saturates a face, whereas the calculation is for its best site. The 12 chances that H₂ or CH₄ reacts at a collision with a metal were 1.6 decades off, too high in 12, which passes (rev-vdW-DF2 was 1.0 decades off, too high in 10, and passes). The 43 full layers' densities were 27% off, which misses. On metals the outcome was right for 42 of 43 molecules that react on heating, and 18 of 27 that leave whole, which misses. Another 5 of its slowest cases hadn't ended. No rate was checked for a precursor of Mo, Ru or Hf, on a native oxide, or for any precursor on a layer. The SiO₂ slab isn't in its lowest form. The values here count from the slab as it was prepared, unless they say otherwise.", "definitions": "Energies are electronic ones, in eV, with no zero-point term. A binding energy, a top and a reaction energy count from the surface and the molecule apart, and are negative where they lie lower. A reaction's top is its highest saddle, or what stands in for one, and its products may lie higher still. Its barrier is that top above the whole molecule's bound state, as it's given. No barrier was searched between that state and the gas or a path's start, so the desorption barrier is taken as the binding's size. A reaction's values are those of the site where its path was followed, and its product may lie lower at another. A table of the fastest reaction's rates takes each method's own fastest at each temperature. But on a layer each reaction's way in from the gas was followed too, and gives the top where it's the harder step. A layer's loss counts from the intact layer, with any co-reactant apart. It's that of one of the better-held molecules, so a weaker one may go sooner, and the last ones later. A method that has no value for it is given r²SCAN+rVV10's in the fates. Those and the uptakes are a freshly dosed layer's, before any co-reactant. A star marks what is bound to the surface, and ·H a molecule or ligand that has taken up a hydrogen.", "rates": {"about": "Rates are by transition-state theory, from each named method's energies on r²SCAN+rVV10's structures, with a value for each temperature. The spread is the range of the methods' logarithms. rev-vdW-DF2 and optB88-vdW are close kin, so their agreement shows little. Gases are ideal, with their translation, rigid rotation, symmetry number and spin. Calculated vibrations are r²SCAN+rVV10's harmonic ones, of the whole molecule and of the surface's light atoms that it engages. A small imaginary one counts as real, and any under 50 cm⁻¹ is raised to that. Estimated vibrations come from a rule of ours, which turns a gas's rigid motions into soft vibrations and is fitted to calculated ones, so their prefactors are only typical ones. On 919 calculated states, most of them outside that fit, it misses the free energy's thermal part by 12% on average (about 13-fold in a rate at 280 °C), and by far more with bulky ligands, so it's shifted to match a like calculated state where there is one. For a bulky precursor that is bonded or reacting on an insulator's layer, that shift instead comes from fits of ours to how tightly its structure is held, made on about 4,000 calculated states. With each face left out in turn, they miss those states' thermal part by 5% on average (about threefold in a rate at 250 °C). They're less sure in the most crowded states, and at a top that is no saddle. Every site is taken to cover 0.2 nm², to match the calculated one, to ignore its neighbours and to trap each molecule that strikes it while it's empty. Desorption follows from that by detailed balance. “At once” marks a constant over kT/h, about 10¹³ s⁻¹, where this theory fails and no spread is given. A reaction's rate is how fast an unreacted site is converted for good, if that were its only reaction. A product can fall back until its by-product leaves, or until a further step uses it up, which is assumed to take a second. Only the time that a site spends unreacted is counted, so a rate can exceed that step's. A reaction with no barrier, whose product lies below the bound molecule, is taken straight from the gas, with no wait as that molecule, so its rate is an upper limit. A layer's group that leaves as a molecule counts as lost only once it's in the gas. An H atom that splits off an arriving molecule on a metal is assumed not to return. The rate includes the wait for a molecule, so it can't exceed the collisions, and methods that all reach that limit may still differ on the barrier. Tunnelling, other conformers and a weakly bound molecule's free gliding are left out, so the spread isn't the whole error. These are single steps on an ideal face, and not rates of growth.", "celsius": [150, 250, 350], "pressures_Pa": {"precursor": 10, "inhibitor": 100, "co-reactant": 100}}, "surfaces": {"Cu(111)": {"is": "bare Cu(111)", "work_function_eV": {"r²SCAN+rVV10": 4.93}}, "SiO₂": {"is": "amorphous SiO₂ with 4.1 OH per nm²", "note": "This is one patch of 1.5 nm² of one glass, whose sites differ from each other and from other patches'. It has strained small rings, and hollows about 5 Å deep.", "slab's_band_edges_from_the_vacuum_eV": {"r²SCAN+rVV10": {"highest_filled": -8.15, "lowest_empty": -1.93}, "HSE06-D3(BJ)": {"highest_filled": -9.09, "lowest_empty": -1.75}}}}, "precursor_on_the_clean_surfaces": {"Cu(111)": {"cell": "0.88 nm², 64 atoms before the gas, 4×4 k-points and 510 eV", "whole_molecule": {"held_by": "3 bonds between its Al and the face's Cu and 2 bonds between its H and the face's Cu", "shortest_distances_Å": {"its Al to the face's Cu": 2.46, "its H to the face's Cu": 1.6}, "its_most_stretched_bond": "Al–H, by 11%", "bader_charge_of_the_bound_molecule_e": 0.36, "binding_energy_eV": {"r²SCAN+rVV10": -1.93, "rev-vdW-DF2": -1.48, "optB88-vdW": -1.42, "spread": "0.51 eV (26%)"}, "vibrations": "calculated", "desorption": {"log10_prefactor_per_second_at_250_C": 17.0, "log10_rate_constant_per_second": {"r²SCAN+rVV10": [-5.1, -0.8, 2.0], "rev-vdW-DF2": [0.4, 3.6, 5.7], "optB88-vdW": [1.0, 4.1, 6.2], "spread": [6.1, 4.9, 4.2]}}}, "fastest_reaction_by_r²SCAN+rVV10_at_250_C": {"equation": "AlH₃(NMe₃) → AlH₂(NMe₃)* + H*", "doubts": ["Some of these results are doubtful; see the notes after them."], "sort": "scission of its Al–H bond", "bader_charge_of_the_gas's_atoms_at_its_end_e": 0.43, "reaction_energy_eV": {"r²SCAN+rVV10": -2.16, "rev-vdW-DF2": -1.67, "optB88-vdW": -1.59, "spread": "0.57 eV (26%)"}, "vibrations": "calculated", "notes_on_the_results": {"doubts": ["No barrier was found on the path to its product, so its rate is an upper limit.", "Its reaction energy is that of a lower form of the product, to which no way was calculated."]}}, "other_reactions": [{"equation": "AlH₃(NMe₃) → AlH₃* + NMe₃*", "doubts": ["Some of these results are doubtful; see the notes after them."], "r²SCAN+rVV10": {"reaction_energy_eV": -1.72}, "notes_on_the_results": {"doubts": ["At 250 °C its product mostly falls back.", "Its saddle is very loose, or another motion's.", "Its reaction energy is that of a lower form of the product, to which no way was calculated."]}}]}, "SiO₂": {"cell": "1.45 nm², 101 atoms before the gas, 1×1 k-points and 540 eV", "whole_molecule": {"held_by": "2 dihydrogen bonds between its H and the face's H", "shortest_distances_Å": {"its H to the face's H": 1.48}, "bader_charge_of_the_bound_molecule_e": 0.13, "binding_energy_eV": {"r²SCAN+rVV10": -1.17, "rev-vdW-DF2": -1.14, "optB88-vdW": -1.37, "HSE06-D3(BJ)": -1.29, "ωB97M-V": -1.14, "spread": "0.23 eV (20%)"}, "vibrations": "calculated", "desorption": {"log10_prefactor_per_second_at_250_C": 16.8, "log10_rate_constant_per_second": {"r²SCAN+rVV10": [4.4, 6.8, 8.4], "rev-vdW-DF2": [4.8, 7.1, 8.6], "optB88-vdW": [2.0, 4.9, 6.8], "HSE06-D3(BJ)": [3.0, 5.7, 7.4], "ωB97M-V": [4.8, 7.1, 8.6], "spread": [2.8, 2.2, 1.8]}}}, "fastest_reaction_by_r²SCAN+rVV10_at_250_C": {"equation": "O–H* + AlH₃(NMe₃) → O–AlH₂(NMe₃)* + H₂", "sort": "exchange of its H with the face's O–H", "lengths_at_its_top_Å": {"O–H, parting": 1.19, "Al–H, parting": 1.77, "H–H, forming": 1.06, "Al–O, forming": 2.05}, "reaction_energy_with_the_by_product_in_the_gas_eV": {"r²SCAN+rVV10": -2.27, "rev-vdW-DF2": -2.23, "optB88-vdW": -2.45, "HSE06-D3(BJ)": -2.25, "ωB97M-V": -2.21, "spread": "0.24 eV (11%)"}, "desorption_barrier_of_the_by_product_eV": {"r²SCAN+rVV10": 0.07, "rev-vdW-DF2": 0.07, "optB88-vdW": 0.1, "HSE06-D3(BJ)": 0.09, "ωB97M-V": 0.08, "spread": "0.03 eV"}, "vibrations": "calculated", "log10_prefactor_per_second_at_250_C": 11.8}, "other_reactions": [{"equation": "AlH₃(NMe₃) → AlH₃* + NMe₃", "doubts": ["Some of these results are doubtful; see the notes after them."], "r²SCAN+rVV10": {"reaction_energy_with_the_by_product_in_the_gas_eV": 0.27}, "notes_on_the_results": {"doubts": ["Its saddle is very loose, or another motion's."]}}]}}, "inhibitor_on_the_clean_surfaces": {"Cu(111)": {"cell": "0.88 nm², 64 atoms before the gas, 4×4 k-points and 510 eV", "whole_molecule": {"held_by": "no bond or hydrogen bond, going by distances", "shortest_distances_Å": {"its N to the face's Cu": 2.36}, "its_most_stretched_bond": "Si–N, by 4%", "bader_charge_of_the_bound_molecule_e": 0.0, "binding_energy_eV": {"r²SCAN+rVV10": -0.93, "rev-vdW-DF2": -0.66, "optB88-vdW": -0.81, "spread": "0.27 eV (29%)"}, "vibrations": "calculated", "desorption": {"log10_prefactor_per_second_at_250_C": 18.0, "log10_rate_constant_per_second": {"r²SCAN+rVV10": [7.8, 9.7, 11.0], "rev-vdW-DF2": [11.0, 12.4, "at once"], "optB88-vdW": [9.2, 10.9, 12.0], "spread": [3.2, 2.7, null]}}}, "fastest_reaction_by_r²SCAN+rVV10_at_250_C": {"equation": "SiMe₃(NMe₂) → C₅H₁₄NSi* + H*, by C–H scission", "doubts": ["Some of these results are doubtful; see the notes after them."], "sort": "scission of one of its C–H bonds", "lengths_at_its_top_Å": {"C–H, parting": 2.1}, "bader_charge_of_the_gas's_atoms_at_its_end_e": -0.26, "reaction_energy_eV": {"r²SCAN+rVV10": -0.37, "rev-vdW-DF2": -0.09, "optB88-vdW": -0.17, "spread": "0.28 eV (76%)"}, "vibrations": "calculated", "log10_prefactor_per_second_at_250_C": 13.2, "notes_on_the_results": {"doubts": ["By r²SCAN+rVV10 at 250 °C its H could return within a second, so its rate holds only if that H is carried off."]}}, "other_reactions": [{"equation": "SiMe₃(NMe₂) → SiMe₃* + NMe₂*", "r²SCAN+rVV10": {"reaction_energy_eV": -0.45}}]}, "SiO₂": {"cell": "1.45 nm², 101 atoms before the gas, 1×1 k-points and 540 eV", "whole_molecule": {"held_by": "1 hydrogen bond between its N and the face's H", "shortest_distances_Å": {"its N to the face's H": 1.61}, "its_most_stretched_bond": "Si–N, by 3%", "bader_charge_of_the_bound_molecule_e": 0.12, "binding_energy_eV": {"r²SCAN+rVV10": -1.08, "rev-vdW-DF2": -1.06, "optB88-vdW": -1.3, "HSE06-D3(BJ)": -1.18, "ωB97M-V": -1.06, "spread": "0.24 eV (22%)"}, "vibrations": "calculated", "desorption": {"log10_prefactor_per_second_at_250_C": 18.4, "log10_rate_constant_per_second": {"r²SCAN+rVV10": [6.5, 8.8, 10.3], "rev-vdW-DF2": [6.8, 9.0, 10.5], "optB88-vdW": [4.0, 6.7, 8.6], "HSE06-D3(BJ)": [5.4, 7.9, 9.6], "ωB97M-V": [6.9, 9.1, 10.6], "spread": [2.9, 2.4, 2.0]}}}, "fastest_reaction_by_r²SCAN+rVV10_at_250_C": {"equation": "O–H* + SiMe₃(NMe₂) → O–SiMe₃* + HNMe₂", "doubts": ["Some of these results are doubtful; see the notes after them."], "sort": "exchange of its NMe₂ with the face's O–H", "lengths_at_its_top_Å": {"O–H, parting": 2.16, "H–N, forming": 1.02, "Si–O, forming": 1.93}, "reaction_energy_with_the_by_product_in_the_gas_eV": {"r²SCAN+rVV10": -0.99, "rev-vdW-DF2": -0.92, "optB88-vdW": -1.02, "HSE06-D3(BJ)": -1.01, "ωB97M-V": -1.0, "spread": "0.10 eV (10%)"}, "desorption_barrier_of_the_by_product_eV": {"r²SCAN+rVV10": 0.51, "rev-vdW-DF2": 0.47, "optB88-vdW": 0.66, "HSE06-D3(BJ)": 0.54, "ωB97M-V": 0.54, "spread": "0.19 eV (37%)"}, "vibrations": "calculated", "log10_prefactor_per_second_at_250_C": 12.1, "notes_on_the_results": {"doubts": ["An approximate top stands in for its transition state, so its rate is rough.", "Its top is a saddle that a separate search of ours found, and wasn't converged again here."]}}}}, "inhibitor_layers": {"Cu(111)": {"form": "a layer of SiC₅H₁₄N from SiMe₃(NMe₂), held by C–Cu bonds (SiMe₃(NMe₂) → SiC₅H₁₄N* + ½ H₂)", "height_Å": 6.2, "bonds_to_the_face": {"C–Cu": {"for_each_molecule": 1.5, "mean_Å": 2.17}, "N–Cu": {"for_each_molecule": 0.2, "mean_Å": 2.19}}, "share_of_the_face_hidden_from_above": 0.98, "widest_opening_from_above_Å": 0.5, "widest_opening_with_one_missing_Å": 5.2, "energy_of_adding_the_first_eV": {"r²SCAN+rVV10": -0.1, "rev-vdW-DF2": 0.21, "optB88-vdW": 0.15, "spread": "0.31 eV (310%)"}, "notes_on_the_results": {"doubts": ["By r²SCAN+rVV10 this form wouldn't be taken up in 100 s at 100 Pa and then stay for a second, between 100 and 300 °C, so the layer may not form.", "At 200 °C, with the inhibitor at 100 Pa and what it gives off at 0.1 Pa, this layer's free energy is about 2.2 eV a cell above that of the clean face, by r²SCAN+rVV10 and a lone molecule's thermal terms. So it would fill only with more of the inhibitor, or less of that gas."]}}, "SiO₂": {"form": "a layer of SiC₃H₉ from SiMe₃(NMe₂), held by Si–O bonds, in place of some of the face's H (SiMe₃(NMe₂) + H* → SiC₃H₉* + C₂H₇N)", "molecules_in_the_cell": 4, "molecules_per_nm2": 2.8, "height_Å": 3.1, "bonds_to_the_face": {"Si–O": {"for_each_molecule": 1.0, "mean_Å": 1.67}}, "share_of_the_face_hidden_from_above": 0.79, "widest_opening_from_above_Å": 3.2, "widest_opening_with_one_missing_Å": 5.1, "face's_protons_left_in_the_cell": {"O–H": 2}, "energy_of_adding_the_first_eV": {"r²SCAN+rVV10": -1.06, "rev-vdW-DF2": -0.97, "optB88-vdW": -1.11, "HSE06-D3(BJ)": -1.12, "ωB97M-V": -1.06, "spread": "0.15 eV (14%)"}, "loss_by_heat": {"equation": "C₃H₉OSi* + H* → C₃H₁₀OSi", "doubts": ["Some of these results are doubtful; see the notes after them."], "reaction_energy_with_the_by_product_in_the_gas_eV": {"r²SCAN+rVV10": 2.16, "rev-vdW-DF2": 1.95, "optB88-vdW": 2.21, "HSE06-D3(BJ)": 2.31, "ωB97M-V": 2.17, "spread": "0.36 eV (17%)"}, "vibrations": "calculated and estimated", "log10_rate_per_molecule_per_second": {"r²SCAN+rVV10": [-5.6, -1.4, 1.1], "rev-vdW-DF2": [-3.7, -0.4, 1.9], "optB88-vdW": [-6.0, -1.5, 1.2], "HSE06-D3(BJ)": [-7.2, -2.5, 0.2], "ωB97M-V": [-5.7, -1.7, 0.8], "spread": [3.5, 2.1, 1.7]}, "notes_on_the_results": {"doubts": ["Its top has no imaginary vibration among the atoms that were moved, so it's very flat, or needs more of the face to move.", "A path with a saddle 0.28 eV lower was passed over, for its poorer product or its other stages.", "The step C₃H₉OSi* + H* → C₃H₁₀OSi uses up a cell's 2 remaining acidic H, so by itself it can take at most 2 of its 4 molecules, and only thins the layer.", "The layer is crowded, in that its weakest molecule gains 0.4 eV less than a lone one in r²SCAN+rVV10. Any one molecule's loss can relieve that, so a fast loss may only thin the layer."]}}, "loss_by_H₂": {"equation": "C₃H₉Si* + H₂ → C₃H₁₀Si + H*", "doubts": ["Some of these results are doubtful; see the notes after them."], "reaction_energy_with_the_by_product_in_the_gas_eV": {"rev-vdW-DF2": 1.13, "optB88-vdW": 1.4, "HSE06-D3(BJ)": 1.21, "ωB97M-V": 1.29}, "vibrations": "calculated", "log10_rate_per_molecule_per_second": {"rev-vdW-DF2": [-24.9, -19.4, -15.7], "optB88-vdW": [-25.6, -20.0, -16.1], "HSE06-D3(BJ)": [-25.7, -16.2], "ωB97M-V": [-27.4, -21.4, -17.4]}, "notes_on_the_results": {"doubts": ["The layer is crowded, in that its weakest molecule gains 0.4 eV less than a lone one in r²SCAN+rVV10. Any one molecule's loss can relieve that, so a fast loss may only thin the layer."]}}}}, "precursor_on_a_full_layer": {"Cu(111)": "It wasn't calculated, since this layer isn't shown to stay at any of these temperatures, by any of the methods.", "SiO₂": {"note": "These take the layer as given, though r²SCAN+rVV10 doesn't show it to stay at 350 °C.", "cell": "1.45 nm², with 149 atoms in the slab and its layer, 1×1 k-points and a cutoff of 540 eV", "whole_molecule": {"held_by": "no bond or hydrogen bond, going by distances", "shortest_distances_Å": {"its H to an inhibitor's H": 2.33}, "height_of_its_Al_above_the_undisturbed_layer's_highest_heavy_atom_Å": 1.9, "bader_charge_of_the_bound_molecule_e": 0.01, "binding_energy_eV": {"r²SCAN+rVV10": -0.43, "rev-vdW-DF2": -0.39, "optB88-vdW": -0.6, "HSE06-D3(BJ)": -0.48, "ωB97M-V": -0.51, "spread": "0.21 eV (49%)"}, "vibrations": "estimated", "desorption": {"log10_rate_constant_per_second": {"r²SCAN+rVV10": [12.6, "at once", "at once"], "rev-vdW-DF2": ["at once", "at once", "at once"], "optB88-vdW": [10.5, 11.7, 12.4], "HSE06-D3(BJ)": [12.0, 12.9, "at once"], "ωB97M-V": [11.6, 12.6, "at once"]}}}, "other_reactions": [{"equation": "O–H* + AlH₃(NMe₃) → O–AlH₂(NMe₃)* + H₂", "r²SCAN+rVV10": {"reaction_energy_with_the_by_product_in_the_gas_eV": -0.75}}, {"equation": "O–[C₃H₉Si]* + AlH₃(NMe₃) → O–AlH₂(NMe₃)* + [C₃H₉Si]H, where the inhibitor's group is in square brackets", "r²SCAN+rVV10": {"reaction_energy_with_the_by_product_in_the_gas_eV": -0.5}}]}}, "precursor_on_a_layer_with_one_molecule_missing": {"Cu(111)": "It wasn't calculated, since this layer isn't shown to stay at any of these temperatures, by any of the methods.", "SiO₂": {"note": "These take the layer as given, though r²SCAN+rVV10 doesn't show it to stay at 350 °C.", "cell": "1.45 nm², with 137 atoms in the slab and its layer, 1×1 k-points and a cutoff of 540 eV", "whole_molecule": {"held_by": "dihydrogen bonding of its H to the face's H", "shortest_distances_Å": {"its H to the face's H": 1.54}, "height_of_its_Al_above_the_undisturbed_layer's_highest_heavy_atom_Å": 1.0, "bader_charge_of_the_bound_molecule_e": 0.06, "binding_energy_eV": {"r²SCAN+rVV10": -0.62, "rev-vdW-DF2": -0.6, "optB88-vdW": -0.83, "HSE06-D3(BJ)": -0.68, "ωB97M-V": -0.67, "spread": "0.23 eV (37%)"}, "vibrations": "estimated", "desorption": {"log10_prefactor_per_second_at_250_C": 16.4, "log10_rate_constant_per_second": {"r²SCAN+rVV10": [10.3, 11.5, 12.2], "rev-vdW-DF2": [10.6, 11.7, 12.5], "optB88-vdW": [7.8, 9.5, 10.6], "HSE06-D3(BJ)": [9.6, 10.9, 11.8], "ωB97M-V": [9.7, 11.0, 11.8], "spread": [2.8, 2.2, 1.9]}}}, "other_reactions": [{"equation": "O–H* + AlH₃(NMe₃) → O–AlH₂(NMe₃)* + H₂", "r²SCAN+rVV10": {"reaction_energy_with_the_by_product_in_the_gas_eV": -1.78}}]}}, "comparison": {"about": "These are calculated steps on ideal slabs, and no forecast of whether or where a film grows, even where the methods agree. A rule that we built on such steps called 22 of 50 published cases of selective deposition rightly (44%), where always saying “no selectivity” gets 25. What follows comes from the same states as the rates above. The precursor's uptake is how often an empty site gains it for at least a second. Where the bound molecule stays that long, every collision is assumed to count, less any that a calculated saddle before that state turns back. Otherwise it's the collisions times the chance of its likeliest reaction that leaves its central atom there. It has a range where a product can fall back or carry that atom off, or where the whole molecule, if it ignored its neighbours, would fill most sites but leaves within a second, as the further step that uses that state up takes a second or no time. Where r²SCAN+rVV10 has a by-product leave within that second, its calculated exit is the further step, and gives no range. By our own criterion the inhibitor stays where a lone molecule takes the layer's form within 100 s at 100 Pa, and then can't return to the gas within a second. A form that loses an H to a metal, or an acidic one to a bare metallic nitride's N or a metal's adsorbed O (whose hop to the metal is assumed), stays instead unless it's over 0.2 eV uphill in free energy, with that H adsorbed or gone as H₂ at 0.1 Pa, and always where we lack the H's energy. The layer is then taken to be complete, unless heat removes one of its molecules, or takes one over the top of a scission on a metal (other than a β hydrogen's), within a second, which may only thin it, and the precursor then has no rate. Nor has it where a form that wouldn't last crosses such a top, or loses one of two fragments other than H, sooner than it returns to the gas. Otherwise, where no form stays the surface is taken to be clean, though a few molecules may still break there, and where only another form does, whose layer wasn't calculated, the precursor has no rate. A layer is full by our own cut-off on what a further molecule gains, and a missing molecule's site is as it was before the inhibitor came. Further bonds, cross-links and reactions of a molecule's leftover ligands are left out, and only a few sorts of loss were searched. A form that has given off a by-product is assumed not to return, though on a hydroxylated oxide it might, by taking a neighbouring OH's proton.", "the_inhibitor's_fate": {"Cu(111)": {"r²SCAN+rVV10": ["doesn't stay", "doesn't stay", "doesn't stay"], "rev-vdW-DF2": ["doesn't stay", "doesn't stay", "doesn't stay"], "optB88-vdW": ["doesn't stay", "doesn't stay", "doesn't stay"]}, "SiO₂": {"r²SCAN+rVV10": ["stays", "stays", "is thinned by heat"], "rev-vdW-DF2": ["stays", "stays", "is thinned by heat"], "optB88-vdW": ["stays", "stays", "is thinned by heat"], "HSE06-D3(BJ)": ["stays", "stays", "is thinned by heat"], "ωB97M-V": ["stays", "stays", "is thinned by heat"]}}, "log10_of_the_precursor's_uptake_on_Cu(111)_over_that_on_SiO₂": {"without the inhibitor": {"r²SCAN+rVV10": [0.0, 0.0, 0.1], "rev-vdW-DF2": [0.0, 0.0, 0.2], "optB88-vdW": [0.0, 0.0, 0.0], "spread": [0.0, 0.0, 0.2]}}, "at_250_C": {"the inhibitor": "By r²SCAN+rVV10, on Cu(111) the inhibitor doesn't stay, and on SiO₂ it stays. On SiO₂ the inhibitor's own barrier is rough, as its top is no saddle. On SiO₂ heat removes a better-held molecule of the layer in very roughly 10^1 s (C₃H₉OSi* + H* → C₃H₁₀OSi, +2.2 eV), but that uses up the acidic H, and so only thins it. What that leaves can differ from the calculated gap. On SiO₂ one more molecule would still lower the free energy, by about 0.5 eV. On SiO₂ our full layer is denser than most measured trimethylsilyl layers on silica, so a real one may block far less.", "without the inhibitor": "By r²SCAN+rVV10, on Cu(111) the precursor binds by 1.9 eV and stays, and is assumed to be taken up at every collision, which is an upper limit, as any barrier on its way in is left out. On SiO₂ the precursor is taken up by reacting (O–H* + AlH₃(NMe₃) → O–AlH₂(NMe₃)* + H₂), at about 10^4 s⁻¹. Its calculated uptake is within tenfold on the two by all 3 methods. It's over 1 s⁻¹ on both by all 3 methods."}}}